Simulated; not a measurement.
{"formula": "Pb3O2(SO4)", "space_group": "P2_1/m", "property": "large polarons", "method": {"name": "r²SCAN+rVV10, by Fröhlich's model and Feynman's solution of it, from the band masses, the Born charges and the vibrations at Γ, with the response to a field in r²SCAN", "program": "dft", "known_error": "In our tests on six simple semiconductors and halides, the electrons' coupling lay within 20% of the value that follows from measurements in five (listed by Devreese, arXiv:cond-mat/0004497) and was half of it in CuCl (whose measured phonon we took from memory), and holes, edges of d or f bands and compounds of Pb, Bi or Po weren't tested."}, "notes": ["Spin–orbit coupling is left out. Where an edge is made of the levels of Pb, other than s levels, it can change that carrier's mass severalfold, and the other values change with the mass.", "Masses are in electron masses, at the polar phonons' energy from each band edge, and α is the Fröhlich coupling. The model leaves out short-range forces, which can trap a carrier whatever its α.", "Here k is in the reciprocal vectors of the cell that is given.", "The remaining notes are on the crystal's structure and ground state.", "The gap in r²SCAN+rVV10 is typically 20 to 30% too narrow, by our tests.", "With spin–orbit coupling a gap in r²SCAN+rVV10 is usually too narrow, so it needn't be nearer the real one than the gap without."], "structure": {"cell": {"a": 7.12, "b": 5.747, "c": 7.996, "beta": 101.55}, "sites": [["Pb", "2e", 0.0829, 0.25, 0.373], ["Pb", "2e", 0.225, 0.25, 0.8473], ["Pb", "2e", 0.6035, 0.25, 0.4166], ["S", "2e", 0.6993, 0.25, 0.859], ["O", "2e", 0.8216, 0.25, 0.726], ["O", "2e", 0.8241, 0.25, 0.0294], ["O", "4f", 0.1762, 0.0011, 0.6198], ["O", "4f", 0.4267, 0.5412, 0.1653]], "relaxed_in": "r²SCAN+rVV10", "starting_structure": "a measured one from the Crystallography Open Database"}, "values": {"electron_frohlich_coupling": 4.18, "electron_polaron_binding_meV": 164, "electron_polaron_mass_m_e": 3.4, "hole_frohlich_coupling": null, "hole_polaron_binding_meV": null, "hole_polaron_mass_m_e": null, "mean_longitudinal_polar_phonon_meV": 37}, "ground_state": {"method": "r²SCAN+rVV10", "program": "dft", "energy_above_hull_meV_per_atom": 4, "magnetic_order": "none"}, "notes_on_the_results": {"notes": ["ε∞ is 4.35 and ε₀ is 19.5, and 1/ε∞ − 1/ε₀, as a mean over directions, is 0.177. The longitudinal polar modes that screen most lie between 15 and 131 meV. One mean stands for them only roughly.", "Electrons, at a point near k = (0.5, 0.13, 0): the conductivity mass is 1.2, and α uses ⟨√m⟩² = 1.3. Summed over the polar modes, α is 4.18, and with a mean phonon of 37 meV the length √(ħ/2mω) is 8.8 Å. The polaron is bound by 164 meV, and its mass is 3.4.", "Holes, at a point near k = (0, 0.29, 0.06): the conductivity mass is 2.9, and α uses ⟨√m⟩² = 3.7. Summed over the polar modes, α is 7.00, and with a mean phonon of 37 meV the length √(ħ/2mω) is 5.3 Å. The polaron is bound by 302 meV, and its mass is 120. With the band's anisotropy, the coupling adds to the polaron's mass, to first order, as α = 9.61 would in a round band. By direction and band, the masses run from about 1.7 to 120 or more, so one mass stands for them only roughly. The polaron's binding and mass are unsure, since so strongly coupled a carrier may well trap itself and hop, which a large polaron's model doesn't describe. None of these numbers for the holes counts as a value, since in some directions their band turns back short of the energy at which its mass is fitted, so that the fitted masses jump from one direction to the next, and since in r²SCAN+rVV10 another valley, or a flat stretch of the band, lies within 0.05 eV of their edge, and the model leaves that out.", "Each band within 0.12 eV of an edge is calculated out to 0.4 Å⁻¹ from it, and interpolated smoothly between the calculated directions. The conductivity mass is from the carriers' mean squared speed in those bands, by Boltzmann's weights. Their kT is set to two fifths of the phonons' energy, so that a parabolic band's current would be carried at that energy.", "For the coupling and the range of masses, a band is taken as a parabola in each direction, which understates α and the polaron's mass where it flattens further out. Where it doesn't reach the phonons' energy, the parabola is fitted where it comes nearest to that, and is rough. In the coupling, a split-off band counts by its Boltzmann factor at 300 K, or is left out if it's over 0.04 eV away and flat in some direction. A polaron's mass is the conductivity mass times the factor that Feynman's whole solution gives for the ellipsoid that best fits its band."]}, "run_times": {"this_property": ["r²SCAN+rVV10 finite-difference Γ-point phonons with their ground state (20 atoms, 36 k-points): 2.3 min on 16 vCPUs (AMD EPYC).", "r²SCAN DFPT permittivity and Born charges with their ground state (20 atoms, 36 k-points, further k-points of its own for the field's response): 19 s on 16 vCPUs (AMD EPYC).", "r²SCAN+rVV10 single point with band energies, 2 runs (20 atoms, 36 k-points): 20 s (bands at 196 k-points) and 26 s (bands at 393 k-points) on 16 vCPUs (AMD EPYC).", "r²SCAN+rVV10 single point with band energies (20 atoms, 36 k-points, bands at 1 k-point): 11 s on 4 vCPUs (AMD EPYC).", "Together these used 55 vCPU-minutes."]}}